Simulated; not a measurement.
{"material": "amorphous Zn₆₀Ga₁₅Sn₁₄In₁₁ oxide", "family": "amorphous oxide semiconductors", "design": {"base": "Zn", "second": "Sn", "second_percent": 14, "third": "Ga", "third_percent": 15, "fourth": "In", "fourth_percent": 11}, "nominal_atomic_percent": {"Ga": 6.61, "In": 4.85, "O": 55.95, "Sn": 6.17, "Zn": 26.43}, "method": "The learned potential PET-MAD-S 1.6 cooled 6 melts of about 101 atoms (starting temperature 2400 to 2800 K) at 53 to 61 K/ps, with its pressure corrected to DFT's, to 45% of their starting temperature, and then to 300 K in a few ps. r²SCAN+rVV10 then relaxed each glass's atoms and volume at 0 K. Springs kept the hot anions from pairing. So fast a quench leaves more disorder than a real glass has, and the composition may really crystallise or unmix. VASP then calculated the cells in r²SCAN+rVV10 at one k-point, without spin. A cell counts as relaxed if no force is over 0.15 eV/Å. A learned potential proposes how the ions follow a strain or a field, and directions in which it slides are pinned. That can leave one cell's modulus a fifth too high. The moduli are Voigt's averages, an upper bound. Neighbours are counted within 1.32 times the cation's usual distance to its three nearest anions, and their means are over the cations. The mean bond length averages each kind of bond's median. The formation energy is from the elements' crystals and molecules, whose runs had their own cutoff and k-meshes, with no correction. The electrons' responses are plain r²SCAN's. ε∞ is from our DFT code, by perturbation theory on a 3×3×3 mesh, with the cells as VASP had relaxed them. The ions' part of κ is VASP's, with Born charges from a finite field at one k-point. The spectrum is VASP's, of independent electrons on a 3×3×3 mesh, with the empty bands raised by HSE06's shift. Tauc's line is fitted where α is 30,000 to 200,000 per cm, and no gap is given where it ends well below the cells' lowest transitions. The index is at 633 nm, from our DFT code's ε∞, with that spectrum's dispersion.", "check_against_measurements": {"summary": "Against measurements on dense films and bulk glasses of oxides and oxynitrides, this method's mean error, and its root-mean-square error in a change, were: density 1% low and 5% (45 cases); Young's modulus 18% low and 21% (29 cases); index 1% high and 3% (34 cases); dielectric constant κ 3% low and 37% (76 cases); Tauc gap 13% low and 23% (31 cases, and 1 with no value). Over amorphous materials of all sorts, they were 1% high and 2% for 50 bond lengths, and 1% high and 13% for 53 coordination numbers. No formation energy or thermal conductivity was compared. Those cases had ε∞ from VASP's finite field at one k-point, so the index and κ with our DFT code's ε∞ haven't been compared with measurements.", "properties": {"density": {"bar": "met", "least_change_taken_as_resolved": "12%"}, "Young's modulus": {"bar": "missed, with an error in a change of 21% (23% among films), against a bar of 11% and 64% for predicting no change", "least_change_taken_as_resolved": "26%"}, "refractive index": {"bar": "missed, with an error in a change of 4.1% among films, against a bar of 3.5% and 19% for predicting no change", "least_change_taken_as_resolved": "7%"}, "dielectric constant κ": {"bar": "missed, with an error in a change of 37% (45% among films), against a bar of 15% and 90% for predicting no change", "least_change_taken_as_resolved": "57%"}, "mean bond length": {"bar": "missed, with an error in a change of 2.7% among films, against a bar of 2% and 22% for predicting no change", "least_change_taken_as_resolved": "4%"}, "mean coordination number": {"bar": "missed, with an error in a change of 13% (15% among films), against a bar of 10% and 69% for predicting no change", "least_change_taken_as_resolved": "17%"}}}, "density_g_per_cm3": {"mean": 5.991, "standard_error": 0.042, "cells": 6}, "youngs_modulus_gpa": {"mean": 116.785, "standard_error": 2.028, "cells": 6}, "refractive_index": {"mean": 2.113, "standard_error": 0.013, "cells": 4}, "static_dielectric_constant": {"mean": 13.847, "standard_error": 0.65, "cells": 4}, "mean_coordination": {"mean": 4.768, "standard_error": 0.022, "cells": 6}, "mean_bond_length_angstrom": {"mean": 2.018, "standard_error": 0.002, "cells": 6}, "formation_energy_ev_per_atom": {"mean": -1.713, "standard_error": 0.005, "cells": 6}, "reuss_lower_bound_on_youngs_modulus_gpa": 111.246, "neighbours": {"Ga": {"O": {"number": 4.341, "median_distance_angstrom": 1.875}}, "In": {"O": {"number": 5.724, "median_distance_angstrom": 2.175}}, "O": {"Ga": {"number": 0.525, "median_distance_angstrom": 1.875}, "In": {"number": 0.49, "median_distance_angstrom": 2.175}, "Sn": {"number": 0.625, "median_distance_angstrom": 2.058}, "Zn": {"number": 2.115, "median_distance_angstrom": 2.005}}, "Sn": {"O": {"number": 5.73, "median_distance_angstrom": 2.058}}, "Zn": {"O": {"number": 4.481, "median_distance_angstrom": 2.005}}}, "notes_on_the_results": {"remarks": ["HSE06's highest filled and lowest empty levels at Γ, which may be a defect's, lie 2.42, 2.34, 2.16, 2.45 eV apart in the cells. It puts the six levels on each side of the gap 1.24 eV further apart, on average, than r²SCAN does.", "No Tauc gap is given, since the fitted line ends below the cells' lowest transitions.", "The cells' own indices are 2.118, 2.136, 2.122, 2.076, and those cells' mean density is 5.979 g/cm³."]}, "run_times": ["r²SCAN response to a field in our DFT code, 4 runs (98 to 102 atoms): 25 to 34 s each on one H100."]}